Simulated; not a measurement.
{"material": "amorphous Si₆₉Zn₃₁ oxide", "nominal_atomic_percent": {"O": 62.83, "Si": 25.65, "Zn": 11.52}, "how_its_cells_were_made": "The learned potential PET-MAD-S 1.6 cooled 6 melts of about 101 atoms (starting temperature 3900 to 4500 K) at 85 to 99 K/ps, with its pressure corrected to DFT's, to 45% of their starting temperature, and then to 300 K in a few ps. VASP, in r²SCAN+rVV10 without spin, then relaxed each glass's atoms and volume at 0 K. Springs kept the hot anions from pairing. So fast a quench leaves more disorder than a real glass has, and the composition may really crystallise or unmix.", "cells": 6, "density": {"method": "The volume that VASP's r²SCAN+rVV10 gave after the learned potential's quench.", "known_error": "It was 4% from the measured density (root mean square) in 45 oxide glasses and dense films.", "g_per_cm3": 2.94}, "thermal_conductivity": {"method": "Calculated by the harmonic theory of Allen and Feldman, in r²SCAN+rVV10 without spin, by our plane-wave PAW DFT code. That relaxed each cell's atoms again at its volume, to 0.003 eV/Å, and found its force constants by perturbation theory, at 500 eV and Γ. They were interpolated to 4×4×4 wavevectors, with the long-ranged forces of the Born charges. A mode's diffusivity sums its couplings to the others by the heat flux, and we gave that sum's delta function a Gaussian's standard deviation of 1.3 to 1.4 meV, which is four spacings of the lower half of the modes. The modes have Bose–Einstein statistics, and the structure is frozen at every temperature. Anharmonicity, the long free paths of sound waves, any electrons' heat and a film's interfaces are left out.", "known_error": "It usually reads low, and it failed its check on films. For about 55 bulk oxide glasses at room temperature, it gave a median 0.8 of the measured value, and 0.65 to 1.1 for eight in ten. About a quarter of those were measured as diffusivities, which we multiplied by our own heat capacities. For 19 oxide and nitride films the median was 0.8 too, but that range was 0.5 to 1.6, and it predicted the changes between one laboratory's films no better than assuming none. In–Zn and In–Ga–Zn oxides read 0.45 to 0.75, and no oxide of Hf or Zr could be checked. Other temperatures are nearly unchecked, and the cold values can be much lower still, as Si₃N₄'s was at 100 K.", "numerical_tests": "In tests on three to fourteen oxide cells each, other k-points, a higher cutoff or HSE06 moved the value at 300 K by under 2%. Twice the atoms moved Al₂O₃'s by 2%, and SiO₂'s by −1 ± 8%. VASP's force constants, with our own sum, agreed within 3% in two cells.", "at_300_k_w_per_m_k": 0.719, "its_standard_error_over_the_cells": 0.03, "by_cell_at_300_k_w_per_m_k": {"1": 0.605, "2": 0.65, "3": 0.792, "4": 0.759, "5": 0.748, "6": 0.757}, "thermal_diffusivity_at_300_k_mm2_per_s": 0.381, "by_temperature_w_per_m_k": {"100 K": 0.392, "150 K": 0.52, "200 K": 0.608, "250 K": 0.671, "300 K": 0.719, "400 K": 0.785, "500 K": 0.827, "600 K": 0.855}}, "minimum_thermal_conductivity": {"method": "Cahill and Pohl's formula, for comparison, with the speeds of sound from Voigt's averages of VASP's r²SCAN+rVV10 elastic constants. For those a learned potential proposed how the ions follow a strain.", "known_error": "For about 75 oxides and nitrides, the value at 300 K was a median 1.0 times the measured one, and 0.7 to 1.6 for eight in ten. Such cells' Young's moduli average about a fifth under the measured ones, so the speeds are probably a tenth low.", "longitudinal_and_transverse_speeds_km_per_s": [4.97, 2.89], "at_300_k_w_per_m_k": 0.92, "at_high_temperature_w_per_m_k": 1.0}, "thermodynamics": {"method": "Our harmonic sums over the same r²SCAN+rVV10 modes of our DFT code, at constant volume.", "known_error": "They weren't checked against measurements. They leave out anharmonicity, expansion, the glass transition and the configurational entropy.", "heat_capacity_j_per_g_k": {"100 K": 0.262, "150 K": 0.386, "200 K": 0.488, "250 K": 0.572, "300 K": 0.642, "400 K": 0.746, "500 K": 0.816, "600 K": 0.862}, "vibrational_entropy_at_300_k_j_per_k_and_mole_of_atoms": 16.8, "zero_point_energy_mev_per_atom": 93.7}, "vibrations": {"method": "Our sums over the same harmonic r²SCAN+rVV10 modes and Allen–Feldman diffusivities of our DFT code, with the cells pooled. A participation ratio is 1 where all atoms share a mode's energy equally.", "known_error": "They weren't checked against measurements. In four cells of various glasses, VASP's wavenumbers agreed within about 5 cm⁻¹ (root mean square). So small a cell describes the lowest band poorly, and overstates a localised mode's participation ratio.", "columns": ["per cent of the modes", "their mean diffusivity in mm²/s", "per cent of the conductivity at 300 K", "their mean participation ratio at Γ", "per cent of the infrared intensity at Γ, by the Born charges of every cell"], "by_wavenumber_per_cm": {"0 to 100": [9.2, 0.619, 23.2, 0.25, 0.4], "100 to 200": [14.5, 0.524, 29.9, 0.39, 1.5], "200 to 300": [11.8, 0.395, 17.0, 0.43, 2.1], "300 to 400": [12.0, 0.318, 12.5, 0.44, 4.2], "400 to 500": [10.9, 0.248, 7.7, 0.39, 8.9], "500 to 600": [7.4, 0.183, 3.2, 0.26, 5.5], "600 to 700": [4.9, 0.193, 1.8, 0.26, 4.5], "700 to 800": [5.4, 0.214, 1.8, 0.25, 4.8], "800 to 900": [5.0, 0.105, 0.7, 0.15, 8.4], "900 to 1000": [4.8, 0.084, 0.4, 0.09, 15.0], "1000 to 1100": [7.8, 0.177, 0.9, 0.18, 29.3], "1100 to 1200": [5.3, 0.25, 0.7, 0.15, 13.3], "1200 to 1300": [1.1, 0.162, 0.1, 0.07, 2.1]}}, "dielectric_response": {"method": "Perturbation theory in r²SCAN+rVV10 by our DFT code, on a shifted 2×2×2 mesh, with the ions' part from the harmonic modes at Γ. One soft mode can dominate that part in a cell, so these are medians over every cell.", "known_error": "These weren't themselves checked against measurements. In 356 oxide cells both constants were a median 2% above those of a method in VASP, whose static constant erred by about 25% against measured oxides. That one was 1.6 to 1.8 times too high for five of nine films with much La or Zr, and only 0.4 to 0.6 of the four highest measured constants, those of Nb₂O₅, SrTa₂O₆, LaLuO₃ and a bismuth borate.", "electronic_dielectric_constant": 2.46, "static_dielectric_constant": 5.73, "mean_born_charges_e": {"O": -1.67, "Si": 3.2, "Zn": 1.98}}, "run_times": ["r²SCAN+rVV10 relaxation, perturbation theory with a field and Allen–Feldman sums in our DFT code, 6 runs (100 to 102 atoms): 468 to 546 s each on 16 vCPUs (AMD EPYC)."]}